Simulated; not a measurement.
{"formula": "Sr4Ti3MoO12", "space_group": "C2/m", "property": "band gap and magnetic moments under pressure", "method": {"name": "r²SCAN+U (U = 1.4 eV on Ti and 2.7 eV on Mo), from cells of slightly less and more volume with the shape and atoms relaxed, at 0 K", "program": "dft", "known_error": "In our tests of r²SCAN on nine mostly stiff crystals without moments, the gap's dE/d ln V was on average 1.0 eV from the measured one and its dE/dP 7 meV per GPa, though a soft crystal's error per GPa can be many times that, and those tests say nothing of a magnet's slopes."}, "notes": ["The remaining notes are on the crystal's structure and ground state.", "The gap in r²SCAN+U may be too narrow, but a U on Mo or W can also open a gap in a crystal that is really a metal.", "r²SCAN+U can choose the wrong magnetic order, or give one to a crystal that really has none.", "With a U, an order of the d orbitals can distort a crystal far more than it really does."], "caution": "Some of these results are doubtful; see the notes after them.", "values": {"gap_slope_with_pressure_meV_per_GPa": null, "gap_slope_with_log_volume_eV": null, "least_direct_gap_slope_with_log_volume_eV": null, "log_moment_slope_with_log_volume": null, "hydrostatic_bulk_modulus_GPa": null}, "structure": {"cell": {"a": 7.919, "b": 11.104, "c": 6.819, "beta": 125.48}, "sites": [["Sr", "2a", 0, 0, 0], ["Sr", "2b", 0, 0.5, 0], ["Sr", "4f", 0.25, 0.25, 0.5], ["Ti", "2c", 0, 0, 0.5], ["Ti", "4e", 0.25, 0.25, 0], ["Mo", "2d", 0, 0.5, 0.5], ["O", "4g", 0, 0.2405, 0], ["O", "4i", 0.2317, 0, 0.4801], ["O", "8j", 0.1159, 0.3739, 0.7519], ["O", "8j", 0.1356, 0.1261, 0.7519]], "relaxed_in": "r²SCAN+U (U = 1.4 eV on Ti and 2.7 eV on Mo)", "starting_structure": "a calculated one from the Alexandria database"}, "ground_state": {"method": "r²SCAN+U", "program": "dft", "energy_above_hull_meV_per_atom": 7, "band_gap_eV": 0.85, "magnetic_order": "antiferromagnetic"}, "notes_on_the_results": {"notes": ["Under pressure the cell's shape doesn't follow smoothly, so the numbers that follow may be far off, and don't count as results. With 2% less and more volume (steps of 0.02 in ln V), and the shape and atoms relaxed, in the same magnetic order, the pressure changes by +3.59 and −4.18 GPa, which is a bulk modulus of 194 GPa. Each 1% of volume changes a by 0.04%, b by 0.48% and c by 0.32%, and the angles too. The r²SCAN+U gap changes by +26 meV when squeezed and by +28 meV when stretched. Those make no single slope. The squeezed side alone gives a dE/d ln V of −1.31 eV and the stretched side 1.40, and neither counts as a result. The least direct gap is given no slope, since the cell folds the bands of a smaller one. The integral of the spin density's size, which is 0.10 μB per atom, changes by −0.35% when squeezed and by +0.54% when stretched, so d ln m/d ln V is 0.22.", "Its elastic constants didn't settle whether the structure is mechanically stable, and these results are for it with its symmetry kept.", "The remaining notes are on the crystal's structure and ground state.", "The crystal's relaxation began in space group Im-3m with 20 atoms in the primitive cell, and didn't keep that symmetry."]}, "run_times": {"this_property": ["r²SCAN+U relaxation in a fixed cell, 11 runs (40 atoms, 90 k-points, spin-polarised): from 1.9 min (1 step) to 16 min (17 steps) on 16 vCPUs (AMD EPYC), summing to 82 min.", "r²SCAN+U single point with band energies, 3 runs (40 atoms, 90 k-points, bands at 46 k-points, spin-polarised): 1.8 to 1.9 min each on 16 vCPUs, summing to 5.6 min.", "Together these used 23 vCPU-hours."]}}